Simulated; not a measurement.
{"fragment": "CCHCHCHO", "formula": "C4H3O", "face": "Mo(321)", "about": "Part of a network of reactions for the thermal atomic layer deposition of Mo on itself. The slab was cut from the crystal at rev-vdW-DF2's lattice (a = 3.149 Å), and is 8.2 Å thick, with its lowest 45% of atoms held. It has narrow (110) terraces, between close-packed steps. In rev-vdW-DF2's tests of this slab with Cl, CO and an adatom, a finer k-mesh than the energies' moved an energy of adsorption by up to 0.02 eV (0.9%), a wider cell (where the site was the same) by 0.010 eV (0.5%), and more held layers by 0.007 eV (0.4%), where the percentages are of those energies' mean size.", "method": "Plane-wave PAW DFT. rev-vdW-DF2 made the structures and vibrations, from starts that learned potentials proposed, and r²SCAN+rVV10, optB88-vdW and RPBE are single points on those structures. optB88-vdW is close kin to rev-vdW-DF2, so their agreement shows little, and RPBE has no dispersion, so it binds large fragments too weakly. A star marks what is adsorbed. Each fragment is alone in its cell on a clean face, where a film that grows is crowded and rough. Energies are electronic, with no zero-point energy unless they say so. The slab is Mo66, with its lowest 30 atoms held, in a cell of 1.11 nm² by 25 Å, with a dipole correction. Its k-mesh is 2×2 shifted for structures and 3×3 for energies, which are extrapolated from a Gaussian smearing of 0.2 eV. Each energy had a search for lower electronic states. rev-vdW-DF2's also tested for a magnet, and the other methods have spin only where it found one. Free molecules and solids were relaxed in rev-vdW-DF2 too, in cells and meshes of their own, and each method has one cutoff for them and the slab. Atoms count as bonded within 1.22 times the sum of their covalent radii plus 0.1 Å, and hollows of different stacking aren't told apart. Wavenumbers are with the slab held still, so by the reduced mass the stretch of a bond to one of its atoms is too low, by up to about half where that atom is much the lighter.", "search": "The learned potential PET-MAD relaxed 112 starts, which were made by docking it at random sites. It then tried 96 changes to the lowest. Another learned potential relaxed 144 more starts. DFT relaxed 5 of the proposed structures.", "known_errors": ["Against 9 binding energies of H, O and small molecules on Ru, Rh and Ir, derived from measurements, the mean absolute error was 0.33 eV (29% of the mean size) in rev-vdW-DF2, 0.49 (43%) in r²SCAN+rVV10, 0.33 (29%) in optB88-vdW and 0.29 (25%) in RPBE. In rev-vdW-DF2, all of them were too strong. RPBE's error is mostly that of NH₃ and two alkanes, which it binds too weakly or not at all. In rev-vdW-DF2, 7 differences between them of over 0.2 eV (0.61 on average) were 25% off, and 100% had the right sign. So rev-vdW-DF2 missed our pass mark (0.2 eV and 25%, with differences under 50% off and 85% right in sign). Trends between faces are barely tested. No measured case had a halogen, a precursor or a large ligand, or was on Mo or a compound.", "A random 75 early fragments were searched again, about three times as hard and from another seed. In rev-vdW-DF2 that found a state over 0.1 eV lower (3% of a mean formation energy) in 6 of them, by at most 0.8 eV. The larger ones among them had had about 50 to 65 starts on PET-MAD, where later ones have 112."], "first_starts_that_became_something_else_on_PET-MAD": {"cyclo[CCH(O)CHCH]*": 1, "CHCHCHC* + O*": 1}, "formation_energy_eV": {"reaction": "4 CH4(g) + H2O(g) → CCHCHCHO* + 7.5 H2(g)", "rev-vdW-DF2": 2.26, "r²SCAN+rVV10": 2.55, "optB88-vdW": 2.36, "RPBE": 4.34, "range": "2.08 eV, 72% of their mean size (0.29 eV without RPBE)", "signs": "agree"}, "in_rev-vdW-DF2": {"bonded": "C to 3 Mo (×2); C to 2 Mo; C to 1 Mo; O to 3 Mo", "bonds_to_the_slab_Å": {"C1–Mo(s)": [2.06, 2.11, 2.18], "C2–Mo(s)": [2.48, 2.61], "C4–Mo(s)": [2.2], "C6–Mo(s)": [2.47, 2.59, 2.62], "O8–Mo(s)": [2.16, 2.17, 2.21]}, "own_bonds_Å": {"C1–C2": 1.44, "C2–H3": 1.12, "C2–C4": 1.46, "C4–H5": 1.09, "C4–C6": 1.45, "C6–H7": 1.11, "C6–O8": 1.44}, "bader_charge_e": -2.07, "bader_charges_e": {"C1": -0.82, "C2": -0.19, "H3": -0.0, "C4": -0.19, "H5": 0.06, "C6": 0.15, "H7": 0.04, "O8": -1.11}, "work_function_eV": {"clean": 4.45, "with_it": 4.16}, "d_band_centre_of_the_bonded_atoms_when_clean_eV": -0.2, "largest_move_of_a_slab_atom_Å": 0.14, "wavenumbers_cm-1": "185 235 256 302 326 350 398 446 512 517 631 715 736 837 895 971 1090 1146 1235 1288 1323 2747 2892 3049", "poses_and_their_eV_above_it_on_the_structures_mesh": [["C to 3 Mo (×2); C to 2 Mo; C to 1 Mo; O to 3 Mo", 0.0], ["C to 4 Mo; C to 1 Mo (×2); C to 2 Mo; H to 1 Mo; O to 2 Mo", 0.07], ["C to 4 Mo; C to 1 Mo (×2); C to 2 Mo; O to 2 Mo", 0.14], ["C to 3 Mo (×2); C to 2 Mo; C to 1 Mo; O to 3 Mo", 0.16], ["C to 3 Mo; C to 1 Mo; C to 2 Mo (×2); O to 2 Mo", 0.29]], "structure_Å": "C1 0.00 0.00 0.30; C2 -0.94 -0.73 1.11; H3 -0.53 -1.60 1.69; C4 -2.15 -0.17 1.69; H5 -2.48 -0.51 2.67; C6 -2.86 0.95 1.09; H7 -3.61 1.45 1.73; O8 -2.10 1.96 0.40; Mo(s) -1.08 -0.60 -1.49; Mo(s) -0.18 1.89 -0.60; Mo(s) 1.82 0.01 -0.66; Mo(s) -3.12 -1.28 0.05; Mo(s) -3.09 1.32 -1.46; Mo(s) -5.20 0.53 0.00; Mo(s) -2.16 3.84 -0.67"}, "run_times": ["a search for a fragment's poses with the learned potential PET-MAD (74 atoms): 383 s on 16 vCPUs (AMD EPYC).", "relaxations with a learned potential, and not DFT (74 atoms): 15 s on one shared H100.", "rev-vdW-DF2 relaxation of a slab, 6 runs (66 to 74 atoms): 29 to 195 s each on 16 vCPUs (AMD EPYC, Intel Xeon).", "rev-vdW-DF2 single point on a slab, with a search for lower electronic states, 4 runs (66 to 74 atoms): 16 to 495 s each on 16 vCPUs (AMD EPYC, Intel Xeon).", "r²SCAN+rVV10 single point on a slab, with a search for lower electronic states, 2 runs (66 to 74 atoms): 117 to 140 s each on 16 vCPUs (AMD EPYC).", "optB88-vdW single point on a slab, with a search for lower electronic states, 2 runs (66 to 74 atoms): 36 to 51 s each on 16 vCPUs (AMD EPYC).", "RPBE single point on a slab, with a search for lower electronic states, 2 runs (66 to 74 atoms): 34 to 54 s each on 16 vCPUs (AMD EPYC).", "rev-vdW-DF2 force constants of an adsorbate by finite differences in the DFT code, 2 runs (74 atoms): 437 to 444 s each on 16 vCPUs (AMD EPYC)."]}